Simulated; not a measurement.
{"formula": "In6WO12", "space_group": "R-3", "property": "point defect", "of": {"defect": "interstitial H"}, "method": {"name": "HSE06 supercell at one k-point, with the atoms relaxed from where r²SCAN left them after a search in PBEsol, and corrected for its size, with r²SCAN's changes of energy in a larger supercell of 152 atoms", "program": "VASP 6.6.1, with our DFT code for the band gap and the permittivities, and pydefect 0.10.1 for the correction", "known_error": "This sort of defect wasn't checked systematically, but donors' levels deeper than 0.1 eV were 0.3 eV from measured ones on average, and anion vacancies' 0.5 eV; those tests had no larger supercell and no relaxation in the hybrid."}, "notes": ["Charges from +1 to −1 were calculated, in a supercell of 76 atoms whose images lie 9.5 Å apart. There, at one mean-value k-point, away from Γ, VASP relaxed 23 defect structures with PBEsol, and then, with r²SCAN, the best at each charge that the defect held. A relaxation stops, often at its first step in the second functional, once it is predicted to gain under 4 meV more in the first or 8 meV in the second, and that gain is counted. One that runs out of steps may have up to 50 meV left. The size correction (after Kumagai and Oba) uses a static permittivity of 18 to 45 by axis.", "Only its likeliest places were calculated, so a lower one may have been missed. Only the nearest neighbours are listed, so longer bonds may be left out.", "In such a compound of W, HSE06's gap may be too wide as well as too narrow, and the levels' depths err with it.", "The remaining notes are on the crystal's structure and ground state.", "The gap in r²SCAN is typically 20 to 30% too narrow, by our tests."], "structure": {"cell": {"a": 9.517, "c": 8.951}, "sites": [["In", "18f", 0.0331, 0.2492, 0.6442], ["W", "3a", 0, 0, 0], ["O", "18f", 0.0167, 0.1766, 0.8813], ["O", "18f", 0.0193, 0.2186, 0.3945]], "relaxed_in": "r²SCAN", "starting_structure": "a measured one from the Crystallography Open Database"}, "values": {"host_band_gap_eV": 3.76, "stable_charges": [1, 0], "further_charges_may_be_stable": true, "transition_levels": [{"charges": "+1/0", "above_valence_band_eV": 3.7, "below_conduction_band_eV": 0.06}]}, "ground_state": {"method": "r²SCAN", "program": "our DFT code", "energy_above_hull_meV_per_atom": 7, "magnetic_order": "none"}, "notes_on_the_results": {"notes": ["VASP then relaxed the perfect cell and four of the defect's structures in HSE06, on the same lattice. The perfect cell's atoms moved by up to 0.02 Å, which gained 0.05 eV, and the defect's structures were given the same moves beforehand. The valence-band top is the perfect cell's highest level, moved by r²SCAN's step from its k-point to the true top. The gap of 3.76 eV is HSE06's by our DFT code on r²SCAN's structure, plus the 0.06 eV by which relaxing widened it at the cell's k-point. These values leave out spin–orbit coupling, which hardly changes the ground state's gap.", "With r²SCAN, VASP also relaxed the states that are stable or nearly so in a larger supercell, of 152 atoms whose images lie 12.5 Å apart, and corrected them likewise. That changed their energies by +0.04 eV at +1 and −0.03 eV at 0. HSE06 wasn't run in that cell, and its energies at those charges are given the same changes.", "As the Fermi level rises through the gap, the defect's charge goes from +1 to 0. (+1/0) lies 3.70 eV above the valence-band top and 0.06 eV below the conduction-band bottom. No negative state was found to be stable in the gap (but no starting structure put a second electron into the first one's distortion).", "Counting from the valence-band top, the study from r²SCAN's energies, in HSE06's gap of 3.70 eV on r²SCAN's structure, has (+1/0) at 3.53 eV. That study's energy at a charge of 0 isn't plain r²SCAN's, whose self-interaction tends to spread a carrier. The trapped electron's energy is taken from its orbital, as calculated in the same structure without that carrier.", "At a charge of +1, it has 1 O at 0.98 Å. At a charge of 0, with one unpaired electron and 83% of the atoms' spin on one W, it has 1 O at 0.98 Å.", "At a charge of −1 it can rearrange, but the best such structure that was found misses being stable by 0.45 eV where it comes nearest: it has 1 W at 1.66 Å.", "The defect's own relaxation in HSE06 gained 0.03 eV at +1, 0.02 eV at 0 and 0.03 eV at −1.", "From H₂ gas at 1000 K and 1 bar, whatever else that would form, H⁺ costs −2.37 eV with the Fermi level at the valence-band top."]}, "run_times": {"this_property": ["Our DFT code, r²SCAN single point (19 atoms, 54 k-points): 5 s on 4 vCPUs (Intel Xeon 6975P-C).", "Our DFT code, HSE06 single point with band energies (19 atoms, 54 k-points, bands at 2 k-points): 58 s on 16 vCPUs (AMD EPYC).", "Our DFT code, r²SCAN single point with band energies (19 atoms, 100 k-points, bands at 4 k-points): 14 s on 4 vCPUs (Intel Xeon Platinum 8488C).", "Our DFT code, r²SCAN DFPT Γ-point phonons, permittivity and Born charges with their ground state (19 atoms, 81 k-points, further k-points of its own for the field's response): 52 s on 16 vCPUs (AMD EPYC).", "pydefect, finite-size charge corrections, 32 runs: 2 to 3 s each on 4 vCPUs (Intel Xeon), summing to 69 s.", "Its runs, timed or not, include those on the perfect crystal, and the semilocal search for the defect's structures."]}}